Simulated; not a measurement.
{"formula": "Ba2PtIn7", "space_group": "P-4m2", "property": "Bader charges", "method": {"name": "r²SCAN, with Bader's analysis of the density", "program": "our DFT code", "known_error": "In our tests on over 100 crystals, our DFT code's and VASP's mean charges of an element differed by 0.01 e in the median, and by about 0.3 e at most, in perchlorates, where our DFT code's match a calculation with all the electrons."}, "notes": ["Sites are numbered by element in the order of the structure's list, and are given only where an element's atoms differ by 0.05 e or more.", "A Bader charge is not an oxidation state: in a salt it's usually smaller, and in an alloy it also counts how the atoms share the space.", "Our own script averages the atoms' charges, and gives any maximum of the density on a bond between two like atoms of a non-metal or metalloid to those atoms.", "Electrons between the atoms, as in an electride, count as an atom's unless the density has a maximum there.", "The values leave out spin–orbit coupling."], "values": {"mean_charges_e": {"Ba": 1.27, "Pt": -1.2, "In": -0.19}, "charges_of_unlike_sites_e": {"In1": -0.11, "In2": -0.21, "In3": -0.2, "In4": -0.41, "In5": 0.0}, "mean_basin_volumes_Å3": {"Ba": 29.2, "Pt": 30.4, "In": 28.2}}, "structure": {"cell": {"a": 4.907, "c": 11.878}, "sites": [["Ba", "2g", 0, 0.5, 0.2365], ["Pt", "1a", 0, 0, 0], ["In", "1b", 0.5, 0.5, 0], ["In", "1c", 0.5, 0.5, 0.5], ["In", "1d", 0, 0, 0.5], ["In", "2g", 0, 0.5, 0.6417], ["In", "2g", 0, 0.5, 0.8842]], "relaxed_in": "r²SCAN", "starting_structure": "a calculated one from the Alexandria database"}, "ground_state": {"method": "r²SCAN", "program": "our DFT code", "energy_above_hull_meV_per_atom": 74, "magnetic_order": "none"}, "run_times": {"this_property": ["Our DFT code, r²SCAN single point with Bader charges (10 atoms, 294 k-points): 31 s on 4 vCPUs (AMD EPYC)."]}}